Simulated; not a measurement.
{"formula": "PtAs2", "space_group": "Pa-3", "property": "the elastic constants, and the bulk, shear and Young's moduli", "method": {"name": "small strains, starting from the crystal as relaxed in OFR2", "program": "VASP 6.6.1", "run_in": "OFR2", "as_run": ["VASP strained the relaxed crystal, in OFR2."], "in_general": "The cell is strained slightly along each independent direction, its atoms are relaxed, and the elastic constants are read from the stresses, in the ground state's own method and magnetic order. The moduli are Hill's means for a dense polycrystal at 0 K. They say how a perfect crystal gives at first, and nothing of when it yields or breaks. Our DFT code, VASP or ABINIT gives the forces and stresses, and our own scripts fit the constants to them. Outside our DFT code they also relax the atoms, and they correct VASP's stress for its cutoff."}, "notes": ["VASP strained the relaxed crystal, in OFR2."], "values": {"bulk_modulus_in_GPa": 152, "shear_modulus_in_GPa": 94, "Young's_modulus_in_GPa": 234}, "structure": {"cell": {"a": 5.986}, "sites": [["Pt", "4a", 0, 0, 0], ["As", "8c", 0.3836, 0.3836, 0.3836]], "relaxed_in": "OFR2", "starting_structure": "a measured one from the Crystallography Open Database"}, "notes_on_the_results": {"notes": ["Elastic constants in GPa (atoms relaxed under strains of about 1%): C₁₁ = 320, C₁₂ = 67.7, C₄₄ = 77.5.", "A polycrystal, by Hill's mean: bulk modulus 152 GPa, shear modulus 94.3 GPa, Young's modulus 234 GPa, Poisson's ratio 0.24."]}, "run_times": {"this_calculation": ["The learned potential PET-OMat, finite-difference Hessian to precondition DFT's relaxation, 2 runs (12 atoms): 8 s each on 4 vCPUs (Intel Xeon).", "VASP, OFR2 relaxation in a fixed cell for the elastic constants, 2 runs (12 atoms, 10×10×10 k-mesh, 3 steps): 20 to 33 min each on 32 vCPUs.", "Together these used 28 vCPU-hours."]}}